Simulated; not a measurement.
{"formula": "VFe4Al3", "space_group": "P4/mmm", "property": "altermagnetism and spin splitting", "method": {"name": "r²SCAN", "program": "dft", "known_error": "Its classing of a given order agreed with a second analysis for all 137 antiferromagnets in our tests, so it is as sure as the calculated order and structure."}, "notes": ["In the calculated order, spins are parallel out to 2.71 Å, and opposed in half of the Fe1–Fe1 pairs at 2.85 Å and in half of the Fe2–Fe2 pairs at 2.85 Å. An element's sites are numbered as they come in the structure. The real crystal's pattern can be another.", "The remaining notes are on the crystal's structure and ground state.", "r²SCAN puts the magnetic metals Cr, Fe and Co too low in energy beside many of their compounds, so one that has been made can seem unstable, most of all where that element is among its competing phases.", "r²SCAN can give a metal moments that are too large, or that the real one lacks, and can choose the wrong order."], "caution": "The crystal's structure or ground state is in some doubt; see the notes after the results.", "structure": {"cell": {"a": 2.846, "c": 11.782}, "sites": [["V", "1a", 0, 0, 0], ["Fe", "2h", 0.5, 0.5, 0.1152], ["Fe", "2h", 0.5, 0.5, 0.3708], ["Al", "1b", 0, 0, 0.5], ["Al", "2g", 0, 0, 0.241]], "relaxed_in": "r²SCAN", "starting_structure": "a calculated one from the Alexandria database"}, "values": {"is_altermagnet": false, "largest_spin_moment_within_a_sphere_μB": 2.1}, "ground_state": {"method": "r²SCAN", "program": "dft", "energy_above_hull_meV_per_atom": 73, "magnetic_order": "antiferromagnetic"}, "notes_on_the_results": {"notes": ["It isn't an altermagnet, since a translation takes one spin's atoms to the other's, which makes the two spins' bands the same at every k-point. None of the orders that were searched is one.", "The remaining notes are on the crystal's structure and ground state.", "In its magnetic order, a distortion strains the crystal by up to 0.9%, which is averaged out in the structure that is given."]}}